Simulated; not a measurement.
{"formula": "TlSmW2O8", "space_group": "C2/c", "property": "quasiparticle band gap", "method": {"name": "G₀W₀ from r²SCAN, without phonons or spin–orbit coupling, but for the values that name the coupling", "program": "our DFT code", "known_error": "In our tests on 47 oxides of early transition metals, G₀W₀ from r²SCAN was nearly always too wide: by 0.3 eV on average against ten band gaps, and by 1.2 against 37 edges of absorption. With Ti, V or Cr that is probably partly because our basis is incomplete."}, "notes": ["The 4f electrons of Sm are held in the core, so this is the gap between the other bands, and any 4f level inside it is missed. There is no harder PAW file with that core, so every run has the usual one for Sm.", "Spin–orbit coupling on Tl and W can narrow the gap by tenths of an eV or more where their p or d states form a band edge, above all a degenerate one.", "Excitons absorb light below this gap: by some tens of meV in a covalent semiconductor, by up to several tenths of an eV in an oxide, and by 1 to 4 eV where molecular ions or separate groups, such as NO₂⁻ or VO₄³⁻, hold them.", "Our DFT code gives the quasiparticle levels, and our own scripts extrapolate them in plane waves and k-points and interpolate them onto a denser mesh of k-points.", "Coordinates of k are in the reciprocal axes of the conventional cell.", "The remaining notes are on the crystal's structure and ground state.", "Sm is calculated as trivalent, with its 4f electrons held in the core, so their moment and levels are left out. Its PAW file is pslibrary's, regenerated with an added f projector that was set by agreement with VASP.", "Sm's empty 4f level may really lie below the conduction band, and narrow the gap.", "The ground state's values with spin–orbit coupling are our DFT code's without it, plus the changes that VASP finds in r²SCAN, since our DFT code can't add it with our PAW files that hold 4f electrons in the core."], "values": {"band_gap_eV": 5.26, "gap_type": "indirect", "valence_top_at": "zone-boundary point k = (0, 1, 0)", "conduction_bottom_at": "near k = (0.92, 0, −0.73)", "least_direct_gap_eV": 5.37, "least_direct_gap_at": "near k = (0.08, 1, −0.2)", "numerical_error_eV": 0.08, "quasiparticle_weight_at_valence_top": 0.79, "quasiparticle_weight_at_conduction_bottom": 0.8, "gap_between_the_same_states_in_r²SCAN_eV": 3.72, "gap_between_the_same_states_with_bare_exchange_eV": 11.6, "band_gap_with_spin_orbit_eV": 5.2, "least_direct_gap_with_spin_orbit_eV": 5.3}, "structure": {"cell": {"a": 10.77, "b": 10.604, "c": 7.599, "beta": 130.62}, "sites": [["Tl", "4e", 0, 0.2055, 0.25], ["Sm", "4e", 0, 0.7728, 0.25], ["W", "8f", 0.1944, 0.4991, 0.7334], ["O", "8f", 0.0252, 0.3941, 0.9744], ["O", "8f", 0.1299, 0.0775, 0.6901], ["O", "8f", 0.1885, 0.4285, 0.4402], ["O", "8f", 0.2313, 0.1567, 0.1324]], "relaxed_in": "r²SCAN", "starting_structure": "a measured one from the Crystallography Open Database"}, "ground_state": {"method": "r²SCAN", "program": "our DFT code", "energy_above_hull_meV_per_atom": 0, "band_gap_eV": 3.71, "band_gap_with_spin_orbit_eV": 3.65, "magnetic_order_without_4f_moments": "none"}, "notes_on_the_results": {"notes": ["At their nearest, the two edges' k-points lie 0.25 Å⁻¹ apart.", "On 24 k-points, with the screening and the empty bands cut off at 100 eV, G₀W₀'s gap is an unconverged 5.19 eV. Extrapolating the mesh, from 8 and 24 points, changes that by 0.00 eV. Extrapolating the basis, by runs with harder PAW files and cutoffs of up to 260 eV on a coarser mesh, and by a remainder that is fitted to higher cutoffs in small cells, changes it by +0.07 eV. An edge lies between the mesh's points, where the correction is interpolated. The numerical error is about ±0.08 eV, mostly from the basis.", "The gap with spin–orbit coupling is G₀W₀'s, less the 0.06 eV that the coupling takes from the gap in VASP's r²SCAN on this structure. That is only an estimate. The least direct gap with it is estimated in the same way. The coupling can't be added in our DFT code, since our PAW files with 4f electrons in the core are only scalar-relativistic."]}, "run_times": {"this_property": ["Our DFT code, G₀W₀@r²SCAN quasiparticle energies with their ground state, 4 runs (24 atoms): from 13 s (1 k-point, 848 bands, 100 eV screening cutoff) to 99 s (2×2×2 k-mesh, 848 bands, 100 eV screening cutoff) on 4 vCPUs (Intel Xeon), summing to 3.2 min.", "Our DFT code, G₀W₀@r²SCAN quasiparticle energies with their ground state, 2 runs (24 atoms): 69 s (1 k-point, 3,271 bands, 260 eV screening cutoff) and 73 s (24 k-points, 848 bands, 100 eV screening cutoff) on 16 vCPUs (Intel Xeon).", "Our DFT code, r²SCAN single point with band energies (24 atoms, 3×3×3 k-mesh, bands at 6 k-points): 18 s on 4 vCPUs (Intel Xeon).", "Together these used 52 vCPU-minutes."]}}